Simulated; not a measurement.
{"formula": "Sc6C2O", "space_group": "Pnnm", "property": "plasma frequency and Fermi velocity", "method": {"name": "r²SCAN", "program": "The DFT code and BoltzTraP2 26.3.1", "known_error": "In our tests on 28 metals, its plasma frequencies missed the measured ones by 13% in the median and were mostly too high, most of all in the magnets Fe and FeSn, at 1.7 and 2.6 times the measured."}, "notes": ["BoltzTraP2 interpolated the bands from 336 irreducible k-points. The sums over the Fermi surface are at 300 K, without spin–orbit coupling. The plasma frequency is Drude's, unscreened. All electrons are taken to have one mean free path λ, which isn't calculated. Correlations that make electrons heavier are left out.", "These are the figures of the magnetic order that is given, and can change much with that order."], "caution": "The crystal's structure or ground state is in some doubt; see the notes after the results.", "structure": {"cell": {"a": 5.407, "b": 5.612, "c": 9.73}, "sites": [["Sc", "4g", 0.227, 0.1622, 0], ["Sc", "8h", 0.2452, 0.6666, 0.1644], ["C", "4e", 0, 0, 0.1744], ["O", "2c", 0, 0.5, 0]], "relaxed_in": "r²SCAN", "starting_structure": "a calculated one from the Alexandria database"}, "values": {"plasma_frequency_eV": 1.52, "rms_fermi_velocity_1e5_m_per_s": 1.65, "resistivity_times_mean_free_path_1e-16_ohm_m2": 39.4, "lowest_plasma_frequency_eV": 1.16, "highest_plasma_frequency_eV": 1.74, "resistivity_times_mean_free_path_along_best_axis_1e-16_ohm_m2": 27.0, "resistivity_times_mean_free_path_along_worst_axis_1e-16_ohm_m2": 74.9, "spin_polarisation_of_current_percent": 74}, "ground_state": {"method": "r²SCAN", "program": "dft", "energy_above_hull_meV_per_atom": 87, "magnetic_order": "ferromagnetic", "kind_of_order_is_decided_in_this_method": false}, "notes_on_the_results": {"notes": ["The plasma frequency is 1.74 eV along a, 1.62 along b and 1.16 along c, with a root mean square of 1.52.", "The resistivity times λ is 27.0 × 10⁻¹⁶ Ω m² along a, 38.7 along b and 74.9 along c, with a harmonic mean of 39.4.", "The mean plasma frequency is 1.42 eV for the majority spin and 0.54 eV for the minority spin, which add in squares. In these sums the two spins have 0.34 and 0.19 states per eV and atom, with root-mean-square velocities of 1.93 and 0.99 × 10⁵ m/s. With one relaxation time, the current's spin polarisation is 74%, in favour of the majority spin.", "The remaining notes are on the crystal's structure and ground state.", "Another structure of this formula, one from Alexandria in space group C2/m, lies 57 meV per atom below the crystal.", "The magnetic order is undecided, since the lowest states are too close to rank with confidence. DFT often gives a metal weak moments that the real one lacks, so this one's may not be real."]}, "run_times": {"this_property": ["r²SCAN single point with band energies, 5 runs (18 atoms, 336 k-points, spin-polarised): from 51 s (bands at 336 k-points) to 1.9 min (bands at 320 k-points) on 16 vCPUs (Intel Xeon), summing to 6.9 min.", "BoltzTraP2, band interpolation and Boltzmann transport, 3 runs (18 atoms, 20 bands): from 4 s (60 irreducible k-points) to 5 s (336 irreducible k-points) on 4 vCPUs (AMD EPYC), summing to 14 s.", "Together these used 1.9 vCPU-hours."]}}